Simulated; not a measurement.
{"formula": "CsPuH2F6", "space_group": "C2/c", "property": "refractive index and optical absorption", "method": {"name": "r²SCAN by independent particles, moved to HSE06's gap, without excitons, local fields, phonons or spin–orbit coupling", "program": "dft", "known_error": "We have no test on magnets, and in our tests on 54 other crystals with direct gaps over 1.2 eV, it missed the refractive index measured below the gap by 3% on average."}, "notes": ["Spin–orbit coupling, which is left out, splits a partly filled f shell, and may change the gap and this spectrum markedly.", "The onsets share the error of HSE06's gap. We have no test on such magnets, and in our tests on four magnetic dioxides of actinides HSE06 missed the measured gap by 0.3 eV on average.", "The remaining notes are on the crystal's structure and ground state.", "A partly filled 5f shell has several states in r²SCAN, and a calculation can end in one that is up to 0.1 eV per atom above the lowest, with another gap and another ranking of the magnetic orders.", "r²SCAN puts the filled 5f levels of plutonium too high and the empty ones too low, so the real gap may be much wider than r²SCAN's, as it was by 1.5 to 2 eV in our tests of three dioxides.", "With spin–orbit coupling a gap in r²SCAN is usually too narrow, so it needn't be nearer the real one than the gap without.", "r²SCAN can choose the wrong magnetic order, or give one to a crystal that really has none."], "caution": "Some of these results are doubtful; see the notes after them.", "structure": {"cell": {"a": 8.914, "b": 9.826, "c": 7.277, "beta": 99.03}, "sites": [["Cs", "4e", 0, 0.1347, 0.25], ["Pu", "4e", 0, 0.5699, 0.25], ["H", "8f", 0.2119, 0.1386, 0.6648], ["F", "8f", 0.0612, 0.3859, 0.0683], ["F", "8f", 0.1669, 0.2513, 0.7019], ["F", "8f", 0.2424, 0.0397, 0.6206]], "relaxed_in": "r²SCAN", "starting_structure": "a calculated one from the Alexandria database"}, "values": {"refractive_index_at_long_wavelengths": 1.46, "electronic_permittivity": 2.14, "refractive_index_at_589_nm": 1.47, "refractive_index_at_589_nm_by_polarisation": {"nearly perpendicular to the bc plane": 1.45, "at 10° from c": 1.47, "at 10° from b": 1.49}, "birefringence_at_long_wavelengths": 0.045, "birefringence_at_589_nm": 0.046, "abbe_number": 80, "onset_of_direct_absorption_at_1_per_μm_eV": 3.89, "onset_above_band_gap_eV": 0.25, "onset_of_direct_absorption_at_10_per_μm_eV": 7.86, "direct_absorption_at_589_nm_per_μm": 0, "efficiency_of_an_ideal_solar_cell_0.5_μm_thick_by_direct_absorption_percent": 0.2}, "ground_state": {"method": "r²SCAN", "program": "dft", "energy_above_hull_meV_per_atom": 63, "magnetic_order": "antiferromagnetic"}, "notes_on_the_results": {"notes": ["Every transition is moved up by 2.81 eV, which makes the least direct gap 3.65 eV, as in HSE06. That is also its band gap.", "The transition across r²SCAN's least direct gap is forbidden or nearly so: its Kane energy 2|p|²/m is under 0.01 eV. No transition at that point up to 3.0 eV higher has a mean Kane energy of 1 eV.", "Some polarisation reaches 1 per μm at 3.65 eV, but from 5.56 to 6.04 eV none does, and only at 6.86 eV do they all. The first polarisation lies at 31° from c and the last at 27° from b, 46° apart. In between, the strongest absorption falls back to 0.00 per μm, at 4.36 eV.", "Up to 11 eV, the mean ε₂, smoothed by 0.1 eV, has peaks of 0.26 at 7.1 eV, 0.45 at 7.9 eV and 0.45 at 9.0 eV.", "The shift exceeds the gap that it corrects, so the strength of the absorption near the edge is uncertain. Where that absorption is strong, the index is uncertain too, even at long wavelengths. In a magnet one shift for all transitions is crude, and those within an ion's own shell, which colour many such crystals, are missing. Its magnetic order, with its orbitals, has less symmetry than the given structure, and so adds to any difference between polarisations. Domains, or warmth, would average that part out. With Pu, spin–orbit coupling could lower the edge by anything from almost nothing to about 1.2 eV, and no value from this spectrum is corrected for that. If p, d or f levels of Pu form a band edge, spin–orbit coupling mixes them, which can brighten a weak or forbidden transition, though not one that parity forbids, and can shrink the spread between polarisations. r²SCAN misplaces the f levels of Pu, so the transitions from or to them are unreliable.", "A weaker band lies below the main absorption, and the onset at 1 per μm may be either's.", "The remaining notes are on the crystal's structure and ground state.", "The ground state's moments on plutonium are the spins alone, without the orbital moments that spin–orbit coupling brings. The real moments on plutonium, and their order, may be quite different, or they may vanish.", "In its magnetic order, a distortion strains the crystal by up to 0.7% and shifts atoms by up to 0.06 Å, which is averaged out in the structure that is given.", "The ground state's band edges weren't searched for again with spin–orbit coupling, so its gap with that may be too wide."]}, "run_times": {"this_property": ["HSE06 single point with band energies, 2 runs (40 atoms, 12 k-points, bands at 6 k-points, spin-polarised): 23 to 27 min each on 32 vCPUs (Intel Xeon).", "PBEsol+U single point, 2 runs (40 atoms, 9 k-points, spin-polarised): 70 s to 13 min each on 4 vCPUs (Intel Xeon).", "PBEsol+U search for the lowest filling of the orbitals (40 atoms, 9 k-points, spin-polarised, light settings): 14 min on 4 vCPUs (Intel Xeon).", "r²SCAN single point with independent-particle optics (40 atoms, 72 k-points, 177 empty bands, k·p interpolation between the k-points, spin-polarised): 2.7 h on 16 vCPUs (Intel Xeon).", "r²SCAN single point with independent-particle optics (40 atoms, 72 k-points, 1 k-point for the optics, 101 empty bands, spin-polarised): 2.9 min on 32 vCPUs (Intel Xeon).", "Together these used 73 vCPU-hours."]}}